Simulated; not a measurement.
{"title": "Diffusion of Cu through θ-TaN, by N vacancies", "series": ["Cu in conducting nitrides, on a non-metal's site", "Guests in θ-TaN, on the N site"], "method": "Plane-wave PAW DFT in our DFT code, in a neutral periodic cell of the ideal crystal, of fixed size, at 0 K, with no zero-point energy or spin–orbit coupling. The learned potential PET-MAD-S 1.6 proposed starting structures, and gives none of the values. r²SCAN relaxed them with quicker settings: a 2×2×2 k-mesh, a smearing of 0.2 eV, coarser grids, larger cores for a host's late metals, and plane waves that fade out around 390 eV. r²SCAN's energies are single points at those structures, on a 6×6×6 mesh (interpolated from a coarser one) with that cutoff at 510 eV and a search for lower electronic and magnetic states, and are extrapolated from a smearing of 0.1 eV to none. PBEsol, RPBE and optB86b-vdW gave single points on the coarse mesh, with spin only where r²SCAN has moments and with those structures stretched to each one's own lattice, and take r²SCAN's correction for the mesh. This case's routes are from a second and harder search, with starts from two learned potentials, which found a lower path or form than the usual one. Tantalum has 13 valence electrons. ", "search": "The potential found 8 forms and tried 55 paths between them. r²SCAN then made 26 relaxations, screened the saddles that could matter by single points, and made 18 climbing-image elastic bands, from bent starts. No saddle's vibrations were calculated. The search allows one vacancy, within 5.2 Å of the guest, and at most one host atom on a wrong site, so it leaves out clusters of vacancies. This is diffusion through the perfect lattice, while in a real film grain boundaries are often much faster.", "definitions": "The migration barrier is the highest saddle of the lowest path found on which the guest can travel without end, over the defect's lowest form. The pair has to travel as a whole, so the vacancy must also get round the guest, or leave it and come back. A binding energy is positive where the two attract. The activation energies are the highest saddle over the lone guest on its site, with and without the cost of making the vacancy, and hold at low temperature while few guests are paired. But where a vacancy costs less than the binding energy, most guests on these sites are paired in equilibrium, so the one with equilibrium vacancies counts from the pair, and equals the migration barrier. Clusters aren't allowed for. A guest that prefers another sort of site has to pay that difference too. A removed host atom goes to a reservoir at either of two limits. Each is where the host meets that pure element (body-centred cubic Ta; N₂ gas) or, if that comes first, where the other element's vacancies cost nothing. Each method has its own limits, which are named as in r²SCAN. These are outer bounds, which ignore antisites, the host's other compounds and any that the guest would form. A relaxation volume is by how much the defect would swell the crystal at a fixed shape (which the bulk modulus also assumes), and directions are on the conventional cell's three axes.", "known_errors": "Against measurements, the main method's activation energies with equilibrium vacancies, taken at a pure element's chemical potential or midway between the two and not at these records' narrower limits, were 51% off on average (2.25 eV, and at worst 101% too high, for Mo in MoSi₂) for 10 cases in TiC, ZrC, NbC, NiAl, MoSi₂, TiSi₂, CoSi₂ and TiN, and 9 were too high. That misses our mark for the values. The other functionals erred alike. The cell's size and the search's limits explain a part. The rest, which wasn't tested, is probably that real samples are off stoichiometry, and diffuse by clusters of defects or along boundaries. So diffusion in a real film may be many decades faster. The barrier wasn't checked apart from the other terms. In tests, a final mesh 1.6 times as dense moved 9 barriers by 0.01 eV on average (0.4% of their size, and 0.03 eV at most), and 21 vacancies' formation energies by 0.03 eV on average (1.4% of their size, and 0.13 eV at most). Cells of twice the size moved 14 barriers by 0.09 eV on average (3.0% of their size, and 0.39 eV at most), and 12 vacancies' formation energies by 0.07 eV on average (2.3% of their size, and 0.29 eV at most). VASP in our DFT code's place moved 7 barriers by 0.01 eV on average (0.3% of their size, and 0.02 eV at most), and 4 vacancies' formation energies by 0.01 eV on average (0.3% of their size, and 0.02 eV at most). The search can miss a lower path or form. Of 53 routes that a test searched again, twice as hard and with other potentials, 4 ended with a saddle or a resting form over 0.1 eV lower, and 2 with one that much higher, by up to 23% of the barrier. Binding energies are less sure in proportion. The denser mesh moved 7 of them by 0.03 eV on average (9% of their size, and 0.06 eV at most), and the larger cells moved 10 by 0.04 eV (10%, and 0.14 eV at most).", "doubts": ["Some of these results are doubtful; see the notes after them."], "host": {"name": "θ-TaN", "structure": "WC type", "space_group": "P-6m2 (187)", "r²SCAN lattice constants, Å": [2.936, 2.936, 2.885], "r²SCAN bulk modulus, GPa": 357, "supercell": "128 sites, at least 11.54 Å from their images", "formation energy, eV per atom": {"r²SCAN": -1.33, "PBEsol": -1.33, "RPBE": -0.94, "optB86b-vdW": -1.33}, "r²SCAN mean Bader charges, e": {"Ta": 1.66, "N": -1.66}, "r²SCAN chemical potentials, in eV from the pure elements'": {"Ta-rich": {"Ta": 0.0, "N": -2.65}, "N-rich": {"Ta": -2.65, "N": 0.0}}}, "values": {"migration barrier, eV": {"r²SCAN": 3.42, "PBEsol": 2.99, "RPBE": 2.95, "optB86b-vdW": 3.03}, "vacancy's formation energy, eV": {"against pure N": {"r²SCAN": 5.17, "PBEsol": 5.04, "RPBE": 4.18, "optB86b-vdW": 5.05}, "Ta-rich": {"r²SCAN": 2.52, "PBEsol": 2.37, "RPBE": 2.29, "optB86b-vdW": 2.38}, "N-rich": {"r²SCAN": 5.17, "PBEsol": 5.04, "RPBE": 4.18, "optB86b-vdW": 5.05}}, "activation energy with equilibrium vacancies, eV": {"Ta-rich": {"r²SCAN": 5.05, "PBEsol": 4.53, "RPBE": 4.41, "optB86b-vdW": 4.58}, "N-rich": {"r²SCAN": 7.7, "PBEsol": 7.2, "RPBE": 6.3, "optB86b-vdW": 7.25}}, "binding energy of the lowest pair, eV": {"r²SCAN": 0.89, "PBEsol": 0.84, "RPBE": 0.83, "optB86b-vdW": 0.83}, "activation energy at a fixed concentration of vacancies, eV": {"r²SCAN": 2.53, "PBEsol": 2.16, "RPBE": 2.12, "optB86b-vdW": 2.2}, "r²SCAN binding energy of a pair 5.09 Å apart, partly with the quicker settings, eV": 0.21, "the path's highest hop that moves the guest": {"in which": "the guest moves 2.49 Å", "its top over the lowest pair, eV": {"r²SCAN": 0.65, "PBEsol": 0.71, "RPBE": 0.64, "optB86b-vdW": 0.71}}, "directions": "That barrier is for travel within the (0 0 1) plane or any equivalent. A vacancy that goes further than 5.2 Å from the guest wasn't tried, and might open more directions at that barrier.", "migration barrier in all three dimensions (an upper bound), eV": {"r²SCAN": 5.75, "PBEsol": 5.7, "RPBE": 5.13, "optB86b-vdW": 5.57}, "agreement": "r²SCAN, PBEsol, RPBE and optB86b-vdW put the migration barrier from 2.95 to 3.42 eV, a spread of 14% of r²SCAN's value."}, "rates": {"about": "Each is log₁₀ of a rate in s⁻¹, as ν exp(−E/kT) with that functional's energy. ν is 12 THz, the frequency in a sine-shaped well of the limiting hop's r²SCAN height, length and mass. That leaves out the entropy and the number of equivalent hops, which can add two or more decades, and an error of 0.1 eV is 0.75 decades at 400 °C.", "one pair's passages over the highest saddle": {"100 °C": {"r²SCAN": -33.1, "PBEsol": -27.4, "RPBE": -26.8, "optB86b-vdW": -27.9}, "400 °C": {"r²SCAN": -12.5, "PBEsol": -9.3, "RPBE": -9.0, "optB86b-vdW": -9.6}, "800 °C": {"r²SCAN": -3.0, "PBEsol": -1.0, "RPBE": -0.8, "optB86b-vdW": -1.2}}}, "the lowest form, in r²SCAN": {"form": "The guest is on a site of N, 0.24 Å from its centre. Empty site: N (2.7 Å from the guest).", "guest's nearest atoms' distances, Å": {"Ta": [2.28, 2.28, 2.31, 2.31, 2.43, 2.43], "N": [2.83, 2.94, 2.94]}, "guest's Bader charge, e": -1.04, "guest's Bader volume, Å³": 12.7, "guest's moment, μB": 0.0, "relaxation volume, Å³": 10.4, "atoms around the guest (x y z from it, Å)": "Ta -0.23 -1.68 -1.52; Ta -0.23 -1.68 1.52; Ta 1.38 1.09 -1.50; Ta 1.38 1.09 1.50; Ta -1.65 1.01 1.47; Ta -1.66 1.01 -1.47; N 2.82 0.21 0.00; N -0.18 0.16 -2.93; N -0.18 0.16 2.93; N -1.66 -2.46 0.00; N 1.34 2.74 0.00; N -3.12 0.15 0.00; N -1.65 2.70 0.00; Ta 2.74 -1.50 -1.45; Ta 2.74 -1.50 1.45"}, "the highest saddle, in r²SCAN": {"on a hop in which": "an atom of N moves 2.96 Å", "that atom's nearest atoms' distances, Å": {"Ta": [2.03, 2.03, 2.34, 2.34, 2.34, 2.34], "N": [2.23]}, "guest's nearest atoms' distances, Å": {"Ta": [2.28, 2.29, 2.37, 2.37, 2.37, 2.38], "N": [2.95, 2.96, 2.96]}, "guest's Bader charge, e": -1.02, "guest's Bader volume, Å³": 12.8, "guest's moment, μB": 0.11, "relaxation volume, Å³": 12.3, "atoms around the guest (x y z from it, Å)": "Ta 0.00 -1.66 -1.57; Ta 0.00 -1.66 1.57; Ta -1.52 1.04 1.50; Ta 1.52 1.04 1.50; Ta 1.52 1.04 -1.50; Ta -1.52 1.04 -1.50; N 0.00 -2.94 0.00; N 0.00 0.17 -2.95; N 0.00 0.17 2.95; N 2.97 0.18 0.00; N -2.97 0.18 0.00; N 1.50 2.71 0.00; N -1.50 2.71 0.00"}, "path": {"about": "Energies here are r²SCAN's with the quicker settings, over form A, which is the lowest with the final ones. These hops can be repeated without end, and each round advances the guest by 2.54 Å along [1 2 0] on average.", "forms": {"A": {"energy, eV": 0.0, "form": "The guest is on a site of N, 0.24 Å from its centre. Empty site: N (2.7 Å from the guest)."}, "B": {"energy, eV": 2.8, "form": "The guest is on a site of N, 0.04 Å from its centre. Empty or shared sites: N (3.0 Å from the guest), N (3.0 Å from the guest). An atom of N lies off the sites, 1.87 Å from the guest."}}, "hops": [{"from": "A", "to": "B", "in which": "an atom of N moves 1.71 Å", "top, eV": 3.11}, {"from": "B", "to": "A", "in which": "an atom of N moves 1.71 Å", "top, eV": 3.11}, {"from": "A", "to": "A", "in which": "an atom of N moves 2.96 Å", "top, eV": 3.48}, {"from": "A", "to": "A", "in which": "the guest moves 2.49 Å", "top, eV": 0.65}]}, "notes_on_the_results": {"doubts": ["In r²SCAN the guest and a vacancy on the N sites still attract by 0.21 eV when 5.09 Å apart. If that comes from the cell's size, that site's solution, binding and activation energies are off by up to as much."]}, "run_times": ["r²SCAN relaxation of the perfect supercell, in our DFT code (128 atoms): 56 s on 16 vCPUs (AMD EPYC).", "r²SCAN single points at the full cutoff, on the fine mesh with a search for lower electronic states, and on the coarse mesh, in our DFT code, 6 runs (127 to 128 atoms): 532 to 2,211 s each on 16 vCPUs (AMD EPYC, Intel Xeon).", "single points in PBEsol, RPBE, optB86b-vdW, in our DFT code, 4 runs (127 to 128 atoms): 117 to 3,809 s each on 8 vCPUs (AMD EPYC).", "relaxations of a reference crystal or molecule in each functional, in our DFT code, 8 runs (1 to 2 atoms): 5 to 23 s each on 8 vCPUs (AMD EPYC).", "a search for forms and paths with the learned potential PET-MAD-S 1.6, which only proposes structures (127 atoms): 1,293 s on 8 vCPUs (AMD EPYC).", "relaxations with a learned potential, and not DFT (127 atoms): 5 s on one shared H100.", "a stretch of the search for the lowest path, which is many r²SCAN relaxations and elastic bands, in our DFT code, 3 runs (127 atoms): 1,592 to 3,109 s each on 16 vCPUs (AMD EPYC).", "r²SCAN single points at the full cutoff, on the fine mesh with a search for lower electronic states, and on the coarse mesh, in our DFT code (127 atoms): 1,574 s on 32 vCPUs (AMD EPYC).", "single points in HSE06, in our DFT code (127 atoms): 100 s on one H200.", "a search for single sites' forms with the learned potential PET-OMat-S 1.0, which only proposes structures, 2 runs (127 to 128 atoms): 85 to 379 s each on 4 vCPUs (AMD EPYC).", "r²SCAN relaxations of one site, in our DFT code, 2 runs (127 to 128 atoms): 54 to 57 s each on 8 vCPUs (AMD EPYC)."]}